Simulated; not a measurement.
{"formula": "SiSeS", "space_group": "Cmmm", "property": "electric field gradients and quadrupole couplings", "method": {"name": "r²SCAN+rVV10", "program": "dft", "known_error": "In our tests on 74 crystals, 83 quadrupole couplings of various elements lay typically 10% from the measured ones, and within 25% four times in five, though small ones can be far off."}, "notes": ["The gradients are for atoms at rest. Vzz is the tensor's principal value of largest size. A coupling is the size of eQVzz/h, for the isotope's tabulated quadrupole moment Q (Stone, IAEA, INDC(NDS)-0833, 2021).", "The remaining notes are on the crystal's structure and ground state.", "The gap in r²SCAN+rVV10 is typically 20 to 30% too narrow, by our tests."], "structure": {"cell": {"a": 9.968, "b": 8.499, "c": 3.508}, "sites": [["Si", "4g", 0.139, 0, 0], ["Se", "4h", 0.2869, 0, 0.5], ["S", "4i", 0, 0.1907, 0]], "relaxed_in": "r²SCAN+rVV10", "starting_structure": "a calculated one from the Alexandria database"}, "values": {"sites": {"Si": {"Vzz_1e21_V_per_m2": 0.55, "asymmetry": 0.5}, "Se": {"Vzz_1e21_V_per_m2": -34.2, "asymmetry": 0.53}, "S": {"Vzz_1e21_V_per_m2": -13.7, "asymmetry": 0.64, "Vzz_axis": "along c", "isotope": "33S", "quadrupole_coupling_size_MHz": 23.0, "highest_NQR_line_MHz": 12.2}}}, "ground_state": {"method": "r²SCAN+rVV10", "program": "dft", "energy_above_hull_meV_per_atom": 16, "magnetic_order": "none"}, "notes_on_the_results": {"notes": ["By Löwdin's projections, S's p orbital along the axis of Vzz holds 1.75 electrons, and the two across it 1.39 each on average. These counts move charge from anions to cations, so they compare only between sites with like neighbours, and to about 0.03 electron. In our tests such counts followed large changes of a gradient, but not always those of about 10%."]}, "run_times": {"this_property": ["r²SCAN+rVV10 single point with electric field gradients (6 atoms, 288 k-points): 8 s on 4 vCPUs (AMD EPYC).", "r²SCAN+rVV10 single point (6 atoms, 288 k-points): 11 s on 4 vCPUs (AMD EPYC).", "Together these used 76 vCPU-seconds."]}}